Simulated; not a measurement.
{"formula": "KOsH2Cl8", "space_group": "P-1", "property": "relaxed structure and formation energy", "method": {"name": "r²SCAN+rVV10", "program": "dft"}, "notes": ["The values with spin–orbit coupling rest on a further run, with no atom moved and the spins started along c. All the others leave it out.", "The hull is built from a list of measured and predicted phases of these elements, in the same method. Most of those were relaxed by a learned potential and then loosely by DFT, which in a few left the potential's cell as it was.", "In our tests the cohesive energies of 22 transition metals missed by 0.4 eV per atom on average, and a compound carries its elements' errors in proportion.", "A label such as Cl1 counts that element's sites, in the structure's order.", "The formation energy is relative to bcc K, hcp Os, H₂ molecules and Cl₂ molecules.", "Our list of phases has no other structure of this formula, so none was compared.", "Its gap is called direct or indirect in the zone of the magnetic cell, which is twice as large as the crystal's primitive cell and folds its bands.", "Without a U, the gap in r²SCAN+rVV10 of a compound with moments on an open d shell can be several times too narrow.", "With spin–orbit coupling a gap in r²SCAN+rVV10 is usually too narrow, so it needn't be nearer the real one than the gap without.", "The magnetic orders were compared without spin–orbit coupling, which is strong on Os, and can change which is lowest.", "r²SCAN+rVV10 can choose the wrong magnetic order, or give one to a crystal that really has none."], "caution": "Some of these results are doubtful; see the notes after them.", "values": {"formation_energy_eV_per_atom": -0.964, "energy_above_hull_meV_per_atom": 12, "cohesive_energy_eV_per_atom": 3.02, "band_gap_eV": 1.33, "gap_is_direct": false, "least_direct_gap_eV": 1.36, "density_g_per_cm3": 3.12, "volume_Å3_per_atom": 22.8, "magnetic_order": "antiferromagnetic", "kind_of_order_is_decided_in_this_method": true, "net_moment_μB_per_formula_unit": 0.0, "formation_energy_with_spin_orbit_eV_per_atom": -0.965, "band_gap_with_spin_orbit_eV": 1.11, "dimensions_of_bonding": 3, "is_polar": false, "nearest_neighbours_Å": {"H–Cl": 1.31, "Os–Cl": 2.29, "K–Cl": 3.32}, "neighbours": {"K": "12 Cl at 3.32 to 3.76 Å [KCl₁₂ cuboctahedron]", "Os": "6 Cl (2 at 2.29, 2 at 2.30 and 2 at 2.32 Å) [OsCl₆ octahedron]", "H": "1 Cl at 1.31 Å, facing 1 Cl at 2.19 Å (Cl–H···Cl 175°)", "Cl1": "1 H at 1.31 Å and 2 K at 3.36 and 3.67 Å (K–Cl–K 127°)", "Cl2": "1 Os at 2.29 Å and 1 K at 3.32 Å", "Cl3": "1 Os at 2.30 Å and 2 K at 3.32 and 3.76 Å", "Cl4": "1 H at 2.19 Å (bonded to another atom), 1 Os at 2.32 Å and 1 K at 3.39 Å"}, "lowest_mixture_of_other_formulas": [{"formula": "KOsCl6", "space_group": "C2/c", "share_of_atoms": 0.667, "formation_energy_eV_per_atom": -1.147, "structure_is_from": "our own calculations"}, {"formula": "HCl", "space_group": "Cmc2_1", "share_of_atoms": 0.333, "formation_energy_eV_per_atom": -0.632, "structure_is_from": "the Materials Project"}], "energy_above_that_mixture_meV_per_atom": 12}, "structure": {"cell": {"a": 6.13, "b": 7.307, "c": 6.286, "alpha": 86.89, "beta": 97.17, "gamma": 101.49}, "sites": [["K", "1a", 0, 0, 0], ["Os", "1e", 0.5, 0.5, 0], ["H", "2i", 0.3692, 0.8068, 0.6025], ["Cl", "2i", 0.2026, 0.8955, 0.5595], ["Cl", "2i", 0.1542, 0.4308, 0.8033], ["Cl", "2i", 0.4181, 0.7707, 0.1121], ["Cl", "2i", 0.3528, 0.3361, 0.2939]], "relaxed_in": "r²SCAN+rVV10", "before_relaxation": {"source": "a calculated one from the Alexandria database", "space_group": "P-1", "cell": {"a": 6.695, "b": 7.114, "c": 7.429, "alpha": 92.14, "beta": 92.6, "gamma": 98.4}, "sites": [["K", "1a", 0, 0, 0], ["Os", "1e", 0.5, 0.5, 0], ["H", "2i", 0.3452, 0.8132, 0.6656], ["Cl", "2i", 0.1846, 0.8852, 0.6115], ["Cl", "2i", 0.1951, 0.4137, 0.8385], ["Cl", "2i", 0.376, 0.7535, 0.1378], ["Cl", "2i", 0.3826, 0.3057, 0.2327]]}}, "notes_on_the_results": {"notes": ["DFT reaches this structure both by itself and after a learned potential has taken the relaxation's first steps. No distortion of lower symmetry was looked for, except any that an order of spins or orbitals brings, so the crystal may be unstable against one.", "The crystal's relaxation moved far from the starting structure.", "The crystal's strongest bonds, judged by their lengths, formed layers before its relaxation, and now form a three-dimensional network. A bond that joins them, K–Cl, has shortened from 4.78 to 3.67 Å."], "on_the_method": {"known_error": "On compounds with a large volume per atom in our tests, it missed measured formation enthalpies by 0.06 eV per atom and volumes by 1.7% on average. Its competing phases and elements may have used any of our builds. Put on one zero, their energies agreed within 0.13 meV per atom in nine of ten, but about one magnetic run in fifty ended in another state."}}, "run_times": {"relaxation_and_ground_state": ["The learned potential PET-MAD, first guess at the structure, which DFT may not use (12 atoms): 17 s on 4 vCPUs (Intel Xeon).", "r²SCAN+rVV10 single point, 20 runs (spin-polarised): from 6 s (12 atoms, 40 k-points, light settings) to 28 s (12 atoms, 96 k-points, light settings) on 16 vCPUs (Intel Xeon), summing to 4.5 min.", "r²SCAN+rVV10 single point (12 atoms, 40 k-points, light settings): 8 s on 4 vCPUs (Intel Xeon).", "r²SCAN+rVV10 relaxation, 6 runs (spin-polarised): from 8 s (12 atoms, 24 k-points, 2 steps) to 77 s (24 atoms, 80 k-points, 8 steps) on 16 vCPUs (Intel Xeon), summing to 3.2 min.", "r²SCAN+rVV10 single point with band energies, 3 runs (24 atoms, spin-polarised): from 13 s (12 k-points, bands at 12 k-points) to 64 s (80 k-points, bands at 73 k-points) on 16 vCPUs (Intel Xeon), summing to 2.3 min.", "r²SCAN+rVV10+SOC single point with band energies, 2 runs (24 atoms, 12 k-points): 36 s (bands at 12 k-points) and 2.0 min (with a search for the band edges over many further k-points) on 16 vCPUs (Intel Xeon).", "Together these used 3.4 vCPU-hours."]}}